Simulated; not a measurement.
{"formula": "Li2ScPuSe4", "space_group": "P2/m", "property": "Bader charges", "method": {"name": "r²SCAN, with Bader's analysis of the density", "program": "our DFT code", "known_error": "In our tests on over 100 crystals, our DFT code's and VASP's mean charges of an element differed by 0.01 e in the median, and by about 0.3 e at most, in perchlorates, where our DFT code's match a calculation with all the electrons."}, "notes": ["A Bader charge is not an oxidation state: in a salt it's usually smaller, and in an alloy it also counts how the atoms share the space.", "Our own script averages the atoms' charges, and gives any maximum of the density on a bond between two like atoms of a non-metal or metalloid to those atoms.", "The values leave out spin–orbit coupling.", "The remaining notes are on the crystal's structure and ground state.", "A partly filled 5f shell has several states in r²SCAN, and a calculation can end in one that is up to 0.1 eV per atom above the lowest, with another gap and another ranking of the magnetic orders.", "r²SCAN puts the filled 5f levels of plutonium too high and the empty ones too low, so the real gap may be much wider than r²SCAN's.", "With spin–orbit coupling a gap in r²SCAN is usually too narrow, so it needn't be nearer the real one than the gap without.", "r²SCAN can choose the wrong magnetic order, or give one to a crystal that really has none."], "caution": "The crystal's structure or ground state is in some doubt; see the notes after the results.", "values": {"mean_charges_e": {"Li": 0.91, "Sc": 1.82, "Pu": 1.71, "Se": -1.34}, "mean_basin_volumes_Å3": {"Li": 4.1, "Sc": 11.1, "Pu": 20.7, "Se": 35.1}}, "structure": {"cell": {"a": 6.841, "b": 4.027, "c": 6.965, "beta": 109.9}, "sites": [["Li", "1a", 0, 0, 0], ["Li", "1f", 0, 0.5, 0.5], ["Sc", "1e", 0.5, 0.5, 0], ["Pu", "1g", 0.5, 0, 0.5], ["Se", "2m", 0.2564, 0, 0.766], ["Se", "2n", 0.248, 0.5, 0.2319]], "relaxed_in": "r²SCAN", "starting_structure": "a calculated one from the Alexandria database"}, "ground_state": {"method": "r²SCAN", "program": "our DFT code", "energy_above_hull_meV_per_atom": 19, "magnetic_order": "ferromagnetic", "kind_of_order_is_decided_in_this_method": false}, "notes_on_the_results": {"notes": ["The remaining notes are on the crystal's structure and ground state.", "The ground state's moments on plutonium are the spins alone, without the orbital moments that spin–orbit coupling brings. The real moments on plutonium, and their order, may be quite different, or they may vanish.", "The magnetic order is undecided, since the lowest states are too close to rank with confidence.", "The gap depends on the order: in r²SCAN and on the same k-points, another state, with opposed spins and no net moment, has a gap that is 0.31 eV wider."]}, "run_times": {"this_property": ["Our DFT code, r²SCAN single point with Bader charges (8 atoms, 240 k-points, spin-polarised): 37 s on 16 vCPUs (Intel Xeon)."]}}